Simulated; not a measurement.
{"formula": "Fe2O3", "space_group": "R-3c", "property": "lattice thermal conductivity", "of": {"temperature_K": 300}, "method": {"name": "the phonons' Boltzmann equation with three-phonon, four-phonon and isotope scattering but none by spins, and wave-like tunnelling between branches, on forces from r²SCAN+U", "program": "The DFT code, phono3py 4.13 and FourPhonon 1.3, with our own scripts for the force constants", "known_error": "In our test of r²SCAN near 300 K on 44 crystals that are bonded in three dimensions, it lay typically 13% above single crystals' measured values and 50% above polycrystals', and one in ten was off by a factor of 2. None of those was a metal or a magnet, or held hydrogen."}, "notes": ["The conductivity is a mean over directions, for the perfect lattice as it is at 0 K, whether or not that survives to this temperature.", "The force constants were fitted to the forces in 96 randomly displaced supercells, with Born charges found by perturbation theory with PBEsol+U, on the crystal as relaxed in that.", "The forces are those of the antiferromagnetic state that was calculated, at 0 K. Heat that the spins carry is left out, and so is their scattering of phonons. That scattering would lower the lattice's part, above all where the spins are disordered. In our test at 300 K, MnF₂, MnO and MnTe, and NiO and Fe₂O₃ with a U, came out at 0.7 to 1.4 times their measured conductivities, but Cr₂O₃ at 3.4 times.", "The strongest bonds set the cubic forces' share, which says little of a loosely held atom.", "The carriers' medians are weighted by the heat that each mode carries, and that of the free path needn't be the product of the other two. These medians follow whichever modes still carry the heat, so more scattering can raise them.", "Branches are counted from the lowest at each wavevector.", "The phonons' mesh has 1,089 wavevectors, and a listed mode's share of the heat is that of all its equivalent wavevectors together. The modes nearest Γ also stand for the longer waves that the mesh misses, so their shares, and those of the lowest frequencies, depend on the mesh.", "Tunnelling between branches is in the conductivity, and is left out of the shares of the heat and of the medians. Tunnelling isn't calculated again for any figure in grains, with one isotope or without four-phonon scattering.", "The grains' walls are taken to scatter every phonon.", "The heat capacity and the diffusivity too are the vibrations' alone.", "Wavevectors q are in the reciprocal axes of the conventional cell.", "The remaining notes are on the crystal's structure and ground state.", "In our tests on oxides, the gap in r²SCAN with a U missed measured ones by 0.5 eV on average, and was about as often too wide as too narrow.", "r²SCAN+U can choose the wrong magnetic order, or give one to a crystal that really has none."], "values": {"conductivity_W_per_m_K": 14, "conductivity_by_axis_W_per_m_K": {"a": 14, "b": 14, "c": 15}, "isotopically_pure_conductivity_W_per_m_K": 14, "conductivity_in_100_nm_grains_W_per_m_K": 8.4, "lattice_thermal_diffusivity_mm2_per_s": 4.6, "isochoric_heat_capacity_MJ_per_m3_K": 3.14, "heat_carriers": {"median_free_path_nm": 58, "median_speed_km_per_s": 4.1, "median_lifetime_ps": 13, "percent_of_heat_capacity_that_carries_half_the_heat": 0.65}, "frequency_below_which_heat_is_carried_cm-1": {"50%": 84, "90%": 231}, "percent_of_heat_by_frequency_cm-1": {"0 to 50": 19, "50 to 100": 39, "100 to 150": 17, "150 to 200": 11, "200 to 250": 7, "250 to 300": 3, "over 300": 4}, "percent_of_heat_by_branch": {"1": 16, "2": 32, "3": 29, "4": 2, "5": 3, "6": 4, "7 to 30": 13}, "modes_that_carry_the_most_heat": [{"branch": 3, "at": "q = (1/11, 0, 0)", "equivalent_wavevectors": 6, "frequency_cm-1": 57, "speed_km_per_s": 8.2, "lifetime_ps": 49, "percent_of_heat": 8.6}, {"branch": 2, "at": "q = (1/11, 0, 1/3)", "equivalent_wavevectors": 6, "frequency_cm-1": 46, "speed_km_per_s": 4.3, "lifetime_ps": 100, "percent_of_heat": 4.8}, {"branch": 3, "at": "q = (0, 0, 1/3)", "equivalent_wavevectors": 2, "frequency_cm-1": 62, "speed_km_per_s": 7.5, "lifetime_ps": 71, "percent_of_heat": 4.8}, {"branch": 2, "at": "q = (1/11, 0, 0)", "equivalent_wavevectors": 6, "frequency_cm-1": 30, "speed_km_per_s": 4.3, "lifetime_ps": 96, "percent_of_heat": 4.6}, {"branch": 1, "at": "q = (0, 1/11, 1/3)", "equivalent_wavevectors": 6, "frequency_cm-1": 45, "speed_km_per_s": 4.2, "lifetime_ps": 69, "percent_of_heat": 3.2}, {"branch": 3, "at": "q = (1/11, 0, 1/3)", "equivalent_wavevectors": 6, "frequency_cm-1": 84, "speed_km_per_s": 7.7, "lifetime_ps": 17, "percent_of_heat": 2.6}, {"branch": 2, "at": "q = (0, 1/11, 1/3)", "equivalent_wavevectors": 6, "frequency_cm-1": 48, "speed_km_per_s": 4.4, "lifetime_ps": 41, "percent_of_heat": 2.1}, {"branch": 3, "at": "q = (1/11, 1/11, 0)", "equivalent_wavevectors": 6, "frequency_cm-1": 98, "speed_km_per_s": 7.9, "lifetime_ps": 15, "percent_of_heat": 2.0}], "heat_capacity_weighted_anharmonic_linewidth_percent_of_frequency": 1.8, "cubic_forces_at_classical_thermal_displacements_percent_of_harmonic": 15, "four_phonon_percent_of_heat_carrying_phonons_scattering": 5, "tunnelling_percent_of_conductivity": 3}, "measured": ["The measured thermal conductivity of the lattice is 11.3 W/(m K), at 300 K (quoted by Toher et al., arXiv:1407.7789, 2014).", "Defects scatter too, so a real sample's value tends to lie below a perfect crystal's.", "Measured: thermal conductivity 11.3 W/(m K) (300 K).", "Measured: thermal conductivity 14.7 W/(m K) (hematite, in the basal plane, 298 K).", "Measured: thermal conductivity 12.1 W/(m K) (haematite, single crystal, along c, 298 K).", "Measured: thermal conductivity 11.28 W/(m K) (hematite, 293 K).", "Measured: thermal conductivity 14.8 W/(m K) (haematite, single crystal, in the basal plane, 298 K)."], "structure": {"cell": {"a": 5.048, "c": 13.785}, "sites": [["Fe", "12c", 0, 0, 0.145], ["O", "18e", 0.3055, 0, 0.25]], "relaxed_in": "r²SCAN+U (U = 2.5 eV on Fe)", "starting_structure": "a measured one from the Crystallography Open Database"}, "ground_state": {"method": "r²SCAN+U", "program": "dft", "energy_above_hull_meV_per_atom": 0, "magnetic_order": "antiferromagnetic"}, "notes_on_the_results": {"notes": ["The conductivity would be 6% higher without four-phonon scattering, and unchanged in the relaxation-time approximation.", "Our own correction for the longest sound waves, which phono3py's mesh samples poorly, gives 15% of the conductivity.", "A separate calculation of its harmonic spectrum, by frozen waves, found no imaginary mode at its own wavevectors."]}, "run_times": {"this_property": ["Drawing of randomly displaced supercells: 2 s on 4 vCPUs (AMD EPYC).", "r²SCAN+U single point, 84 runs (spin-polarised): from 7 s (50 atoms, 6 k-points) to 26 s (50 atoms, 16 k-points) on 16 vCPUs (AMD EPYC), summing to 20 min.", "r²SCAN+U single point, 16 runs (spin-polarised): from 18 s (30 atoms, 12 k-points) to 28 s (40 atoms, 2×2×2 k-mesh) on 4 vCPUs (AMD EPYC), summing to 5.8 min.", "PBEsol+U single point, 2 runs (10 atoms, spin-polarised): 5 s (108 k-points) and 8 s (432 k-points) on 4 vCPUs.", "PBEsol+U relaxation (10 atoms, 108 k-points, spin-polarised, 6 steps): 9 s on 4 vCPUs (Intel Xeon Platinum 8488C).", "PBEsol+U single point with band energies, 3 runs (10 atoms, 432 k-points, spin-polarised): from 9 s (bands at 61 k-points) to 74 s (bands at 94 k-points) on 4 vCPUs, summing to 97 s.", "PBEsol+U DFPT permittivity and Born charges with their ground state (10 atoms, 162 k-points, 648-point k-mesh for the field's response in a reduced basis, spin-polarised): 2.7 min on 16 vCPUs (AMD EPYC).", "phono3py and FourPhonon, phonon Boltzmann transport with three-phonon scattering and randomly sampled four-phonon processes, after a fit of force constants to given forces (10 atoms, 1,089 three-phonon q-points): 6.9 min on 16 vCPUs (AMD EPYC).", "Together these used 8.4 vCPU-hours."]}}